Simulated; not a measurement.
{"formula": "La2RhGe3", "space_group": "P6/mmm", "property": "electric field gradients and quadrupole couplings", "method": {"name": "r²SCAN", "program": "dft", "known_error": "In our tests on 74 crystals, 83 quadrupole couplings of various elements lay typically 10% from the measured ones, and within 25% four times in five, though small ones can be far off."}, "notes": ["The gradients are for atoms at rest. Vzz is the tensor's principal value of largest size. A coupling is the size of eQVzz/h, for the isotope's tabulated quadrupole moment Q (Stone, IAEA, INDC(NDS)-0833, 2021). A site's number counts its element's sites in the structure's order."], "caution": "Some of these results are doubtful; see the notes after them.", "values": {"sites": {"La1": {"Vzz_1e21_V_per_m2": 3.76, "asymmetry": 0.0, "Vzz_axis": "along c", "isotope": "139La", "quadrupole_coupling_size_MHz": 18.7, "highest_NQR_line_MHz": 4.01}, "La2": {"Vzz_1e21_V_per_m2": -4.95, "asymmetry": 0.94, "Vzz_axis": "along c", "isotope": "139La", "quadrupole_coupling_size_MHz": 24.7, "highest_NQR_line_MHz": 4.78}, "Rh": {"Vzz_1e21_V_per_m2": 11.4, "asymmetry": 0.0}, "Ge": {"Vzz_1e21_V_per_m2": 7.39, "asymmetry": 0.07, "isotope": "73Ge", "quadrupole_coupling_size_MHz": 35.0, "highest_NQR_line_MHz": 5.83}}}, "structure": {"cell": {"a": 8.558, "c": 4.329}, "sites": [["La", "1a", 0, 0, 0], ["La", "3f", 0.5, 0, 0], ["Rh", "2d", "1/3", "2/3", 0.5], ["Ge", "6m", 0.1686, 0.3372, 0.5]], "relaxed_in": "r²SCAN", "starting_structure": "a calculated one, made by putting other elements into a structure from the Materials Project or the Crystallography Open Database and relaxing it with the learned potential PET-OMat"}, "ground_state": {"method": "r²SCAN", "program": "dft", "energy_above_hull_meV_per_atom": 0, "magnetic_order": "none"}, "notes_on_the_results": {"notes": ["At Rh and Ge, a coarser mesh of k-points may change the gradient by up to a quarter, or by 0.04 × 10²¹ V/m² where it is small.", "Where the asymmetry is near 1, Vzz's sign and axis say little.", "The remaining notes are on the crystal's structure and ground state.", "Learned potentials relaxed some other structures of this formula and put them higher, and DFT didn't calculate them, so one may still be lower."]}, "run_times": {"this_property": ["r²SCAN single point with electric field gradients (12 atoms, 960 k-points): 14 s on 16 vCPUs (AMD EPYC).", "r²SCAN single point with electric field gradients (12 atoms, 432 k-points): 25 s on 4 vCPUs (AMD EPYC).", "Together these used 5.4 vCPU-minutes."]}}